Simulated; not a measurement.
{"title": "Selective deposition: MoOCl₄ [tetrachlorooxomolybdenum] on a layer of the inhibitor SiMe₃(NMe₂) [(dimethylamino)trimethylsilane] on amorphous Al₂O₃ with 7.2 OH per nm²", "layer": {"each_molecule_binds_by": "SiMe₃(NMe₂) + H* → SiC₃H₉* + C₂H₇N", "molecules_in_the_full_cell": 3, "molecules_per_nm2": 2.7, "note": "The layer is taken as given here, whether or not it would form and last at a process's temperature."}, "notation": "A star marks what is bound to the surface, and an inhibitor's group is written as its formula in square brackets.", "series": [{"series": "Selective deposition: MoOCl₄ [tetrachlorooxomolybdenum] on a layer of SiMe₃(NMe₂) [(dimethylamino)trimethylsilane] on each surface", "what_changes": "the surface"}, {"series": "Selective deposition: each precursor on a layer of SiMe₃(NMe₂) [(dimethylamino)trimethylsilane] on amorphous Al₂O₃ with 7.2 OH per nm²", "what_changes": "the precursor"}, {"series": "Selective deposition: MoOCl₄ [tetrachlorooxomolybdenum] on a layer of each inhibitor on amorphous Al₂O₃ with 7.2 OH per nm²", "what_changes": "the inhibitor"}], "method": {"slab": "The slab was cut from a glass that the learned potential PET-MAD-S 1.6 quenched from the melt, and that r²SCAN+rVV10 relaxed to zero stress. Its lower part is held, and carries three split water molecules. That potential placed the water, and annealed the slab, and r²SCAN+rVV10 then chose among several forms. Learned potentials proposed the layer's packing. For this record DFT relaxed all but the 52 held atoms of the slab's 147 (Al₃₆Si₃C₉H₃₈O₆₁), in a periodic cell of 10.36 by 10.70 Å at 90° (1.11 nm²) that is 30 Å high. Those atoms and that height are the full layer's.", "dft": "Plane-wave PAW DFT, with a cutoff of 540 eV (around which the plane waves fade out), the Γ point alone, Gaussian smearing of 0.01 eV and a dipole correction. Each gas is one molecule in a box, at the same cutoff. Structures were converged on r²SCAN+rVV10's own forces, to 0.05 eV/Å, or at worst 0.1, unless a doubt says otherwise, by our optimiser, in which a learned potential only chooses the next point. Each energy is then a single point with a search for lower electronic states, magnetic ones included. The values in HSE06-D3(BJ), optB88-vdW and rev-vdW-DF2 are such single points on r²SCAN+rVV10's structures, and not those methods' own minima or saddles.", "search": "The structures were proposed by the potential PET-MAD (PET-MAD-S 1.6, learned from r²SCAN without spin), with D3(BJ) added. For binding, the whole precursor was dropped on the layer from up to 32 starts, and the lowest were briefly annealed with the layer. A reaction's own start counts as bound too, unless the potential's way in to it has a hump that would hinder it. A lower start behind such a hump is noted, or listed as a reaction if it binds by over 1.8 eV. Each search's energies count from the lowest, in DFT, of a few forms of the layer alone, among them any lower one that it had itself made. These reactions were searched, unless a note says otherwise: the sort that is fastest on the clean face and up to two others, at the roomiest places that the layer leaves, and the likeliest of a few sorts of attack on the inhibitor. For each, the precursor was lowered into the layer from up to 32 starts, held with its bonds half made, and annealed. The lowest structures were climbed to saddles, or scanned along those bonds. Where the top was low, the precursor was also drawn back out by stages, to look for a higher point on its way in. DFT then converged the best path's top and its products, but didn't follow the path between them. A saddle has a negative curvature in DFT along the reacting bonds, and may have soft unstable motions besides. Where none was reached, the top is a structure that springs held, without the springs' energy, which can lie above or below the true saddle. Where the way in has a top too, the values are for the one whose free energy at 500 K is estimated to be higher, and each rate takes whichever is higher by its own method and temperature. A second learned potential also annealed some of the best structures, and its structure is used where DFT found that clearly lower. A lower pose or path, or another reaction altogether, may exist.", "warnings": "The optimiser's points go through the program's interface for dynamics, which can warn of a trajectory's energy whenever the search jumps to an unrelated structure. A real change of electronic state at a given structure shows against its single point, and is then listed as a doubt.", "states": "All of these are r²SCAN+rVV10's, unless a key names another method. An atom's number is its place in the cell, and a bonded neighbour is any atom within about 1.3 times the sum of the covalent radii, which at a saddle can be a mere contact. Energies count from the surface before the step, with any arriving gas far away. A slab's gap and edges are those of the whole thin slab at its k-points, surface states and underside included, so they aren't the material's own. The dipole is the whole cell's, and is positive where its positive end is on top. The room above a site is the mean distance to the inhibitors' nearest heavy atom from points 1.5, 3 and 4.5 Å above it, each counted up to 6 Å. Positions are those of the precursor and the atoms that hold it, with the vacuum along +z.", "rates": "Rates are by transition-state theory, from each named method's energies on r²SCAN+rVV10's structures, with a value for each temperature. The spread is the range of the methods' logarithms. rev-vdW-DF2 and optB88-vdW are close kin, so their agreement shows little. Gases are ideal, with their translation, rigid rotation, symmetry number and spin. Calculated vibrations are r²SCAN+rVV10's harmonic ones, of the whole molecule and of the surface's light atoms that it engages. A small imaginary one counts as real, and any under 50 cm⁻¹ is raised to that. Vibrations from the clean face are r²SCAN+rVV10's harmonic ones for the same sort of state without the inhibitor, so they leave out any entropy that crowding takes. Estimated vibrations come from a rule of ours, which turns a gas's rigid motions into soft vibrations and is fitted to calculated ones, so their prefactors are only typical ones. On 919 calculated states, most of them outside that fit, it misses the free energy's thermal part by 12% on average (about 13-fold in a rate at 280 °C), and by far more with bulky ligands, so it's shifted to match a like calculated state where there is one. Every site is taken to cover 0.2 nm², to match the calculated one, to ignore its neighbours and to trap each molecule that strikes it while it's empty. Desorption follows from that by detailed balance. “At once” marks a constant over kT/h, about 10¹³ s⁻¹, where this theory fails and no spread is given. A reaction's rate is how fast an unreacted site is converted for good, if that were its only reaction. A product can fall back until its by-product leaves, or until a further step uses it up, which is assumed to take a second. Only the time that a site spends unreacted is counted, so a rate can exceed that step's. The rate includes the wait for a molecule, so it can't exceed the collisions, and methods that all reach that limit may still differ on the barrier. Tunnelling, other conformers and a weakly bound molecule's free gliding are left out, so the spread isn't the whole error. These are single steps on an ideal face, and not rates of growth."}, "known_errors": ["This method's transition states missed our check against measurements: r²SCAN+rVV10 put 18 of 19, mostly of small molecules on silicon and metals, lower against the gas than experiments do, and was off by 0.38 eV on average (76% of their mean size, or 3.7 decades in a rate at 250 °C), and rev-vdW-DF2 by 0.30 eV (59%). A second check judged r²SCAN+rVV10's mean errors by pass marks that we fixed beforehand. Its measurements are mostly of small molecules, and its desorptions mostly of weakly bound ones, near 200 K. The 55 free-energy barriers to desorption from metals were 22% off, mostly too high, which passes, but is no better than guessing one value for all (rev-vdW-DF2 was 30% off, mostly too low, and misses). Without Au and Ag r²SCAN+rVV10's error is 32%, which would miss. The 31 on bare oxides and graphite were 18% off, which passes (rev-vdW-DF2 was 29% off, and misses). The 20 prefactors of desorption were 1.5 decades off, mostly too high, which only just passes, but is no better than guessing one value for all. The 16 free-energy barriers to a first reaction on metals were 26% off, mostly too low, which misses (rev-vdW-DF2 was 26% off, mostly too low, and misses). The 14 free-energy barriers to a layer's decomposition on metals were 51% off, mostly too high, which misses, and is no better than guessing one value for all (rev-vdW-DF2 was 50% off, and misses). The worst was four times too high, in a perfect layer that left its fragments no free site, and 3 more layers gave no value. The 10 chances that a precursor reacts at a collision were 4.2 decades off, too high in 8, which misses, and is no better than guessing one value for all (rev-vdW-DF2 was 4.0 decades off, too high in 8, and misses). About half of those references are our estimates from the dose that saturates a face, whereas the calculation is for its best site. The 12 chances that H₂ or CH₄ reacts at a collision with a metal were 1.6 decades off, too high in 12, which passes (rev-vdW-DF2 was 1.0 decades off, too high in 10, and passes). The 43 full layers' densities were 27% off, which misses. On metals the outcome was right for 42 of 43 molecules that react on heating, and 18 of 27 that leave whole, which misses. Another 5 of its slowest cases hadn't ended. No rate was checked for a precursor of Mo, Ru or Hf, on a native oxide, or for any precursor on a layer.", "The layer is one packing in a small periodic cell, on an ideal slab, and a missing molecule repeats in every cell. A real layer has a range of gaps, and boundaries and dirt, and can spread aside to make room. A co-reactant can also change it, as by hydrolysing a silane's remaining ligands. So these numbers don't say whether a real film grows. No barrier in a layer has been checked against a measurement.", "Forty cases on layers were searched again, from another seed and with twice the effort. In r²SCAN+rVV10, 76 bound states moved by 0.06 eV on average (5% of the binding), and three were lower by 0.2 to 0.9 eV. 126 reactions' tops moved by 0.15 eV (13% of their mean distance from the gas's level): 12 were lower by 0.2 to 1.3 eV, and 14 higher by 0.2 to 1.0. So the fastest rate at 250 °C moved over a hundredfold on 17 of 75 faces. Both searches share their potentials and their rules for sites, and can miss the same path.", "Outside the rates, energies are electronic ones, extrapolated to no smearing, with no zero-point, thermal or entropy terms and no spin–orbit coupling. They hold for this slab and coverage, and the slab's size wasn't varied for this case.", "These are calculated steps on ideal slabs, and no forecast of whether or where a film grows, even where the methods agree. A rule that we built on such steps called 22 of 50 published cases of selective deposition rightly (44%), where always saying “no selectivity” gets 25.", "The Al₂O₃ slab isn't in its lowest form. The values here count from the slab as it was prepared, unless they say otherwise."], "doubts": ["This is one patch of 1.1 nm² of one glass, whose sites differ from each other and from other patches'."], "on_the_full_layer": {"doubts": ["Some of these results are doubtful; see the notes after them."], "the_layer_alone": {"room_above_the_roomiest_site_Å": 3.3, "gap_eV": {"r²SCAN+rVV10": 4.08, "HSE06-D3(BJ)": 4.98}, "band_edges_from_the_vacuum_eV": {"r²SCAN+rVV10": {"highest_filled": -6.45, "lowest_empty": -2.37}, "HSE06-D3(BJ)": {"highest_filled": -7.12, "lowest_empty": -2.15}}, "dipole_e_Å": -0.4}, "binding": {"value": {"quantity": "adsorption energy of the whole precursor, which is negative where it binds", "eV": {"r²SCAN+rVV10": -0.72, "HSE06-D3(BJ)": -0.87, "optB88-vdW": -0.92, "rev-vdW-DF2": -0.62}, "agreement": "The slab's 4 methods with dispersion agree on the sign, and span 0.30 eV, or 42% of r²SCAN+rVV10's value."}, "held_by": "hydrogen bonding of its Cl to the face's H", "shortest_distances_Å": {"its Cl to the face's H": 2.36}, "height_of_its_Mo_above_the_undisturbed_layer's_highest_heavy_atom_Å": 0.3, "bader_charge_of_the_bound_molecule_e": -0.06}, "reactions": [{"sort": "exchange of its Cl with the face's O–H", "equation": "O–H* + MoOCl₄ → O–MoOCl₃* + HCl"}, {"sort": "an attack across the Si–O bond that anchors the inhibitor", "equation": "O–[C₃H₉Si]* + MoOCl₄ → O–MoCl₄(O[C₃H₉Si])*", "outcome": "DFT converged a saddle. On the way in between the inhibitors, the potential found no hump that lay above both its own top of the reaction and a level 1.1 eV under the gas.", "doubts": ["Some of these results are doubtful; see the notes after them."], "values": [{"quantity": "energy of the saddle, from the layer and the gas apart", "eV": {"r²SCAN+rVV10": 0.89, "HSE06-D3(BJ)": 1.01, "optB88-vdW": 0.73, "rev-vdW-DF2": 1.02}, "agreement": "The slab's 4 methods with dispersion agree on the sign, and span 0.29 eV, or 33% of r²SCAN+rVV10's value."}, {"quantity": "barrier, from the bound precursor to the saddle", "eV": {"r²SCAN+rVV10": 1.61, "HSE06-D3(BJ)": 1.88, "optB88-vdW": 1.65, "rev-vdW-DF2": 1.63}, "agreement": "The slab's 4 methods with dispersion span 0.27 eV, or 17% of r²SCAN+rVV10's value."}, {"quantity": "reaction energy with all the products on the surface, from the layer and the gas apart", "eV": {"r²SCAN+rVV10": -1.01, "HSE06-D3(BJ)": -1.06, "optB88-vdW": -1.1, "rev-vdW-DF2": -0.8}, "agreement": "The slab's 4 methods with dispersion agree on the sign, and span 0.30 eV, or 30% of r²SCAN+rVV10's value."}], "notes": ["HSE06-D3(BJ)'s values are less sure, since the program warned of the reaction's top (dispersion reference change)."], "states": [{"state": "the reaction's top", "energy_eV": 0.89, "lengths_Å": {"Si109–O149": 1.93, "Mo148–O105": 1.96, "Si109–O105": 2.2}, "height_of_its_Mo_above_the_undisturbed_layer's_highest_heavy_atom_Å": -1.6, "bonded_neighbours_Å": {"O105": "Al75 1.88, Mo148 1.96, Si109 2.20", "Si109": "C114 1.85, C110 1.88, C118 1.88, O149 1.93, O105 2.20", "Mo148": "O149 1.73, O105 1.96, Cl150 2.33, Cl151 2.33, Cl153 2.35, Cl152 2.38", "O149": "Mo148 1.73, Si109 1.93"}, "bader_charges_e": {"O105": -1.31, "Si109": 2.96, "Mo148": 2.49, "O149": -0.97}, "gap_eV": {"r²SCAN+rVV10": 1.24, "HSE06-D3(BJ)": 2.12}, "dipole_e_Å": -0.33}, {"state": "the products on the surface", "energy_eV": -1.01, "lengths_Å": {"Si109–O149": 1.7, "Mo148–O105": 1.77, "Si109–O105": 3.75}, "height_of_its_Mo_above_the_undisturbed_layer's_highest_heavy_atom_Å": -1.5, "bonded_neighbours_Å": {"O105": "Mo148 1.77, Al75 1.89", "Si109": "O149 1.70, C114 1.85, C110 1.85, C118 1.86", "Mo148": "O105 1.77, O149 1.80, Cl150 2.31, Cl153 2.36, Cl151 2.37, Cl152 2.48", "O149": "Si109 1.70, Mo148 1.80"}, "bader_charges_e": {"O105": -1.04, "Si109": 3.02, "Mo148": 2.57, "O149": -1.21}, "gap_eV": {"r²SCAN+rVV10": 1.04, "HSE06-D3(BJ)": 1.95}, "dipole_e_Å": -0.05}], "notes_on_the_results": {"doubts": ["Its saddle wasn't followed down to the reactants and the products."]}}], "not_searched": ["The clean face's reaction MoOCl₄ → MoOCl₃* + Cl* wasn't searched here."], "rates": {"celsius": [250, 400, 550], "gas_pressure_Pa": 10, "log10_collisions_with_a_site_per_second": [4.2, 4.1, 4.1], "the_whole_molecule": {"vibrations": "estimated", "entropy_of_adsorption_J_per_mol_K_at_400_C_and_1_bar": -166, "desorption": {"log10_prefactor_per_second_at_400_C": 16.6, "arrhenius_activation_energy_eV_at_400_C": {"r²SCAN+rVV10": 0.58, "rev-vdW-DF2": 0.47, "optB88-vdW": 0.77, "HSE06-D3(BJ)": 0.72}, "log10_rate_constant_per_second": {"r²SCAN+rVV10": [11.0, 12.3, 13.0], "rev-vdW-DF2": [12.0, 13.1, "at once"], "optB88-vdW": [9.1, 10.8, 11.8], "HSE06-D3(BJ)": [9.6, 11.2, 12.1], "spread": [2.9, 2.3, null]}}, "log10_share_of_sites_taken_if_it_did_not_react": {"r²SCAN+rVV10": [-6.8, -8.2, -9.0], "rev-vdW-DF2": [-7.9, -9.0, -9.6], "optB88-vdW": [-4.9, -6.7, -7.8], "HSE06-D3(BJ)": [-5.4, -7.1, -8.1], "spread": [3.0, 2.3, 1.8]}}, "reactions": [{"equation": "O–H* + MoOCl₄ → O–MoOCl₃* + HCl"}, {"equation": "O–[C₃H₉Si]* + MoOCl₄ → O–MoCl₄(O[C₃H₉Si])*, where the inhibitor's group is in square brackets", "note": "By r²SCAN+rVV10 at 550 °C its product mostly falls back, so its rate rests on the assumed further step, and would be higher if that is quicker.", "vibrations": "calculated and estimated", "over_its_transition_state_from_the_bound_molecule": {"log10_prefactor_per_second_at_400_C": 11.9, "log10_rate_constant_per_second": {"r²SCAN+rVV10": [-3.4, 0.0, 2.2], "rev-vdW-DF2": [-3.7, -0.2, 2.0], "optB88-vdW": [-3.9, -0.4, 1.9], "HSE06-D3(BJ)": [-6.0, -2.0, 0.5], "spread": [2.6, 2.0, 1.7]}}, "log10_rate_per_site_per_second_if_it_were_the_only_reaction": {"r²SCAN+rVV10": [-10.3, -8.2, -8.1], "rev-vdW-DF2": [-11.5, -9.2, -9.3], "optB88-vdW": [-8.8, -7.1, -7.6], "HSE06-D3(BJ)": [-11.5, -9.1, -8.0], "spread": [2.7, 2.1, 1.7]}}]}, "notes_on_the_results": {"doubts": ["D3's coefficients for Mo switch near these structures, by a step of about 0.11 eV for each such atom, so HSE06-D3(BJ)'s values are less sure."]}}, "on_the_layer_with_one_molecule_missing": {"doubts": ["Some of these results are doubtful; see the notes after them."], "the_layer_alone": {"room_above_the_roomiest_site_Å": 4.3, "gap_eV": {"r²SCAN+rVV10": 4.16, "HSE06-D3(BJ)": 5.06}, "band_edges_from_the_vacuum_eV": {"r²SCAN+rVV10": {"highest_filled": -6.48, "lowest_empty": -2.32}, "HSE06-D3(BJ)": {"highest_filled": -7.15, "lowest_empty": -2.1}}, "dipole_e_Å": -0.36}, "binding": {"value": {"quantity": "adsorption energy of the whole precursor, which is negative where it binds", "eV": {"r²SCAN+rVV10": -0.83, "HSE06-D3(BJ)": -1.01, "optB88-vdW": -1.02, "rev-vdW-DF2": -0.74}, "agreement": "The slab's 4 methods with dispersion agree on the sign, and span 0.28 eV, or 34% of r²SCAN+rVV10's value."}, "held_by": "hydrogen bonding of its Cl to the face's H", "shortest_distances_Å": {"its Cl to the face's H": 2.39}, "height_of_its_Mo_above_the_undisturbed_layer's_highest_heavy_atom_Å": -0.4, "bader_charge_of_the_bound_molecule_e": -0.06}, "reactions": [{"sort": "exchange of its Cl with the face's O–H", "equation": "O–H* + MoOCl₄ → O–MoOCl₃* + HCl", "outcome": "DFT converged a saddle, which in the learned potential leads from the whole precursor to the products. On the way in between the inhibitors, the potential found no hump that lay above both its own top of the reaction and a level 1.1 eV under the gas.", "values": [{"quantity": "energy of the saddle, from the layer and the gas apart", "eV": {"r²SCAN+rVV10": -0.72, "HSE06-D3(BJ)": -0.85, "optB88-vdW": -0.83, "rev-vdW-DF2": -0.53}, "agreement": "The slab's 4 methods with dispersion agree on the sign, and span 0.32 eV, or 44% of r²SCAN+rVV10's value."}, {"quantity": "barrier, from the bound precursor to the saddle", "eV": {"r²SCAN+rVV10": 0.12, "HSE06-D3(BJ)": 0.16, "optB88-vdW": 0.19, "rev-vdW-DF2": 0.21}, "agreement": "The slab's 4 methods with dispersion span 0.09 eV, or 75% of r²SCAN+rVV10's value."}, {"quantity": "that top less the same reaction's on the clean face, each from its own reactants apart, in its own cell and at its own best site, which needn't be the same one", "eV": {"r²SCAN+rVV10": 0.55, "HSE06-D3(BJ)": 0.52, "optB88-vdW": 0.37, "rev-vdW-DF2": 0.46}, "agreement": "The slab's 4 methods with dispersion agree on the sign, and span 0.18 eV, or 33% of r²SCAN+rVV10's value."}, {"quantity": "reaction energy with all the products on the surface, from the layer and the gas apart", "eV": {"r²SCAN+rVV10": -1.4, "HSE06-D3(BJ)": -1.7, "optB88-vdW": -1.58, "rev-vdW-DF2": -1.29}, "agreement": "The slab's 4 methods with dispersion agree on the sign, and span 0.41 eV, or 29% of r²SCAN+rVV10's value."}, {"quantity": "reaction energy with its last product in the gas, from the layer and the gas apart", "eV": {"r²SCAN+rVV10": -1.16, "HSE06-D3(BJ)": -1.45, "optB88-vdW": -1.32, "rev-vdW-DF2": -1.08}, "agreement": "The slab's 4 methods with dispersion agree on the sign, and span 0.37 eV, or 32% of r²SCAN+rVV10's value."}], "states": [{"state": "the reaction's top", "energy_eV": -0.72, "lengths_Å": {"H108–Cl139": 1.51, "Mo136–O107": 1.9, "O107–H108": 1.29, "Mo136–Cl139": 2.73}, "height_of_its_Mo_above_the_undisturbed_layer's_highest_heavy_atom_Å": -1.8, "bonded_neighbours_Å": {"O107": "Mo136 1.90, Al73 1.94", "H108": "Cl139 1.51", "Mo136": "O137 1.66, O107 1.90, Cl140 2.28, Cl141 2.31, Cl138 2.42, Cl139 2.73", "Cl139": "H108 1.51, Mo136 2.73"}, "bader_charges_e": {"O107": -1.19, "H108": 0.5, "Mo136": 2.51, "Cl139": -0.55}, "gap_eV": {"r²SCAN+rVV10": 0.97, "HSE06-D3(BJ)": 1.84}, "dipole_e_Å": -0.85}, {"state": "the products on the surface", "energy_eV": -1.4, "lengths_Å": {"H108–Cl139": 1.29, "Mo136–O107": 1.77, "O107–H108": 4.49, "Mo136–Cl139": 4.67}, "height_of_its_Mo_above_the_undisturbed_layer's_highest_heavy_atom_Å": -1.7, "bonded_neighbours_Å": {"O107": "Mo136 1.77, Al73 1.90", "H108": "Cl139 1.29", "Mo136": "O137 1.66, O107 1.77, Cl141 2.29, Cl140 2.33, Cl138 2.44", "Cl139": "H108 1.29"}, "bader_charges_e": {"O107": -1.1, "H108": 0.32, "Mo136": 2.52, "Cl139": -0.34}, "gap_eV": {"r²SCAN+rVV10": 1.25, "HSE06-D3(BJ)": 2.2}, "dipole_e_Å": -0.9}, {"state": "the surface without what leaves", "energy_eV": -1.16, "lengths_Å": {"Mo136–O107": 1.77}, "height_of_its_Mo_above_the_undisturbed_layer's_highest_heavy_atom_Å": -1.7, "bonded_neighbours_Å": {"O107": "Mo136 1.77, Al73 1.89", "Mo136": "O137 1.67, O107 1.77, Cl141 2.29, Cl140 2.30, Cl138 2.46"}, "bader_charges_e": {"O107": -1.11, "Mo136": 2.52}, "gap_eV": {"r²SCAN+rVV10": 1.4, "HSE06-D3(BJ)": 2.35}, "dipole_e_Å": -0.75}], "positions_Å": {"the reaction's top": "Al73 2.87 8.32 14.95; O107 3.23 8.23 16.85; H108 2.47 8.01 17.87; Mo136 4.72 8.29 18.03; O137 6.03 8.49 17.05; Cl138 4.30 10.67 18.09; Cl139 2.36 7.90 19.37; Cl140 5.56 8.50 20.14; Cl141 4.90 5.98 18.08"}}, {"sort": "an attack across the Si–O bond that anchors the inhibitor", "equation": "O–[C₃H₉Si]* + MoOCl₄ → O–MoOCl₃* + [C₃H₉Si]Cl"}], "not_searched": ["The clean face's reaction MoOCl₄ → MoOCl₃* + Cl* wasn't searched here."], "rates": {"celsius": [250, 400, 550], "gas_pressure_Pa": 10, "log10_collisions_with_a_site_per_second": [4.2, 4.1, 4.1], "the_whole_molecule": {"vibrations": "estimated", "entropy_of_adsorption_J_per_mol_K_at_400_C_and_1_bar": -166, "desorption": {"log10_prefactor_per_second_at_400_C": 16.6, "arrhenius_activation_energy_eV_at_400_C": {"r²SCAN+rVV10": 0.69, "rev-vdW-DF2": 0.59, "optB88-vdW": 0.87, "HSE06-D3(BJ)": 0.87}, "log10_rate_constant_per_second": {"r²SCAN+rVV10": [9.9, 11.4, 12.4], "rev-vdW-DF2": [10.8, 12.1, 12.9], "optB88-vdW": [8.1, 10.0, 11.2], "HSE06-D3(BJ)": [8.2, 10.1, 11.2], "spread": [2.7, 2.1, 1.7]}}, "log10_share_of_sites_taken_if_it_did_not_react": {"r²SCAN+rVV10": [-5.8, -7.3, -8.3], "rev-vdW-DF2": [-6.7, -8.0, -8.9], "optB88-vdW": [-4.0, -5.9, -7.2], "HSE06-D3(BJ)": [-4.0, -6.0, -7.2], "spread": [2.7, 2.1, 1.7]}}, "reactions": [{"equation": "O–H* + MoOCl₄ → O–MoOCl₃* + HCl", "vibrations": "calculated and from the clean face and estimated", "over_its_transition_state_from_the_bound_molecule": {"log10_prefactor_per_second_at_400_C": 12.2, "arrhenius_activation_energy_eV_at_400_C": {"rev-vdW-DF2": 0.07, "optB88-vdW": 0.05, "HSE06-D3(BJ)": 0.03}, "log10_rate_constant_per_second": {"r²SCAN+rVV10": [12.4, 12.3, 12.3], "rev-vdW-DF2": [11.5, 11.6, 11.7], "optB88-vdW": [11.7, 11.8, 11.9], "HSE06-D3(BJ)": [11.9, 12.0, 12.0], "spread": [0.9, 0.7, 0.6]}}, "log10_reverse_rate_constant_per_second": {"r²SCAN+rVV10": [6.1, 7.3, 8.1], "rev-vdW-DF2": [5.3, 6.7, 7.6], "optB88-vdW": [5.4, 6.8, 7.7], "HSE06-D3(BJ)": [4.5, 6.1, 7.1], "spread": [1.6, 1.2, 1.0]}, "desorption_of_its_by_product": {"log10_rate_constant_per_second": {"r²SCAN+rVV10": ["at once", "at once", "at once"], "rev-vdW-DF2": ["at once", "at once", "at once"], "optB88-vdW": [12.8, 13.1, "at once"], "HSE06-D3(BJ)": [12.9, "at once", "at once"]}}, "log10_chance_that_a_colliding_molecule_reacts_before_it_leaves": {"r²SCAN+rVV10": [0.0, -0.1, -0.3], "rev-vdW-DF2": [-0.1, -0.6, -1.2], "optB88-vdW": [0.0, 0.0, -0.1], "HSE06-D3(BJ)": [0.0, 0.0, -0.1], "spread": [0.1, 0.6, 1.1]}, "log10_rate_per_site_per_second_if_it_were_the_only_reaction": {"r²SCAN+rVV10": [4.2, 4.0, 3.7], "rev-vdW-DF2": [4.1, 3.5, 2.8], "optB88-vdW": [4.2, 4.1, 4.0], "HSE06-D3(BJ)": [4.2, 4.1, 4.0], "spread": [0.1, 0.6, 1.2]}}, {"equation": "O–[C₃H₉Si]* + MoOCl₄ → O–MoOCl₃* + [C₃H₉Si]Cl, where the inhibitor's group is in square brackets", "vibrations": "estimated", "over_its_transition_state_from_the_bound_molecule": {"log10_prefactor_per_second_at_400_C": 12.2, "log10_rate_constant_per_second": {"r²SCAN+rVV10": [2.7, 4.8, 6.1], "rev-vdW-DF2": [3.0, 5.0, 6.3], "optB88-vdW": [2.9, 5.0, 6.3], "HSE06-D3(BJ)": [2.1, 4.4, 5.8], "spread": [0.9, 0.6, 0.5]}}, "log10_rate_per_site_per_second_if_it_were_the_only_reaction": {"r²SCAN+rVV10": [-3.1, -2.5, -2.2], "rev-vdW-DF2": [-3.7, -3.0, -2.5], "optB88-vdW": [-1.0, -1.0, -0.9], "HSE06-D3(BJ)": [-1.9, -1.6, -1.4], "spread": [2.7, 2.0, 1.6]}}]}, "notes_on_the_results": {"doubts": ["D3's coefficients for Mo switch near these structures, by a step of about 0.12 eV for each such atom, so HSE06-D3(BJ)'s values are less sure."]}}, "run_times": ["annealing of the layer with the learned potential PET-MAD and D3(BJ), 2 runs (135 to 147 atoms): 353 to 649 s each on 16 vCPUs (AMD EPYC, Intel Xeon).", "search for the precursor's poses on the layer with the learned potential PET-MAD and D3(BJ), 2 runs (141 to 153 atoms): 697 to 732 s each on 16 vCPUs (AMD EPYC).", "search for the precursor's reaction in the layer with the learned potential PET-MAD and D3(BJ), 4 runs (141 to 153 atoms): 2,632 to 2,938 s each on 16 vCPUs (AMD EPYC).", "r²SCAN+rVV10 relaxation of a molecule in the DFT code, with the learned potential PET-MAD choosing the steps, 3 runs (2 to 14 atoms): 15 to 84 s each on 8 vCPUs (AMD EPYC, Intel Xeon).", "r²SCAN+rVV10 single point of a molecule in the DFT code, with a search for lower electronic states, 3 runs (2 to 14 atoms): 16 to 26 s each on 8 vCPUs (AMD EPYC).", "r²SCAN+rVV10 relaxation, with the learned potential PET-MAD choosing the steps, 20 runs (127 to 153 atoms): 26 to 163 s each on 16 vCPUs (AMD EPYC, Intel Xeon).", "anneals by molecular dynamics, and relaxations with a learned potential, and not DFT, 7 runs (141 to 153 atoms): 111 to 176 s each on one shared H100.", "r²SCAN+rVV10 single point, with a search for lower electronic states, 15 runs (127 to 153 atoms): 49 to 215 s each on 16 vCPUs (AMD EPYC, Intel Xeon).", "r²SCAN+rVV10 search for a saddle in the DFT code, with the learned potential PET-MAD choosing the steps, 4 runs (141 to 153 atoms): 69 to 431 s each on 16 vCPUs (AMD EPYC).", "rev-vdW-DF2 single point, with a search for lower electronic states, 2 runs (135 to 147 atoms): 54 to 55 s each on 16 vCPUs (AMD EPYC).", "optB88-vdW single point, with a search for lower electronic states, 2 runs (135 to 147 atoms): 37 to 41 s each on 16 vCPUs (AMD EPYC).", "HSE06-D3(BJ) single point, with a search for lower electronic states, 2 runs (135 to 147 atoms): 14 to 17 s each on one H200.", "rev-vdW-DF2 single point of a molecule in the DFT code, with a search for lower electronic states, 3 runs (2 to 14 atoms): 15 to 103 s each on 8 vCPUs (AMD EPYC, Intel Xeon).", "optB88-vdW single point of a molecule in the DFT code, with a search for lower electronic states, 3 runs (2 to 14 atoms): 11 to 103 s each on 8 vCPUs (AMD EPYC, Intel Xeon).", "HSE06-D3(BJ) single point of a molecule in the DFT code, with a search for lower electronic states, 3 runs (2 to 14 atoms): 14 to 127 s each on 8 vCPUs (AMD EPYC, Intel Xeon).", "rev-vdW-DF2 single points on 6 structures in the DFT code, with a search for lower electronic states (153 atoms): 1,292 s on 16 vCPUs (Intel Xeon).", "optB88-vdW single points on 6 structures in the DFT code, with a search for lower electronic states (153 atoms): 352 s on 16 vCPUs (AMD EPYC).", "HSE06-D3(BJ) single points on 6 structures in the DFT code, with a search for lower electronic states (153 atoms): 112 s on one H100.", "r²SCAN+rVV10 force constants by finite differences in the DFT code, 6 runs (135 to 153 atoms): 104 to 661 s each on 16 vCPUs (AMD EPYC).", "r²SCAN+rVV10 force constants by finite differences in the DFT code (6 atoms): 155 s on 8 vCPUs (AMD EPYC).", "rev-vdW-DF2 single points on 7 structures in the DFT code, with a search for lower electronic states (141 atoms): 283 s on 16 vCPUs (AMD EPYC).", "optB88-vdW single points on 7 structures in the DFT code, with a search for lower electronic states (141 atoms): 290 s on 16 vCPUs (AMD EPYC).", "HSE06-D3(BJ) single points on 7 structures in the DFT code, with a search for lower electronic states (141 atoms): 102 s on one H100."]}